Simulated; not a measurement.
{"formula": "K4Ac3NpTe8", "space_group": "R-3m", "property": "Bader charges", "method": {"name": "r²SCAN+rVV10, with Bader's analysis of the density", "program": "our DFT code", "known_error": "In our tests on over 100 crystals, our DFT code's and VASP's mean charges of an element differed by 0.01 e in the median, and by about 0.3 e at most, in perchlorates, where our DFT code's match a calculation with all the electrons."}, "notes": ["A Bader charge is not an oxidation state: in a salt it's usually smaller, and in an alloy it also counts how the atoms share the space.", "Our own script averages the atoms' charges, and gives any maximum of the density on a bond between two like atoms of a non-metal or metalloid to those atoms.", "The values leave out spin–orbit coupling.", "The remaining notes are on the crystal's structure and ground state.", "A partly filled 5f shell has several states in r²SCAN, and a calculation can end in one that is up to 0.1 eV per atom above the lowest, with another gap and another ranking of the magnetic orders.", "The ground state's moments on neptunium are the spins alone, without the orbital moments that spin–orbit coupling brings. The real moments on neptunium, and their order, may be quite different, or they may vanish.", "With moments on an open 5f shell, the gap in r²SCAN+rVV10 was typically one to two thirds of HSE06's in our tests, both without spin–orbit coupling, which may narrow them.", "With spin–orbit coupling a gap in r²SCAN+rVV10 is usually too narrow, so it needn't be nearer the real one than the gap without.", "r²SCAN+rVV10 can choose the wrong magnetic order, or give one to a crystal that really has none."], "caution": "The crystal's structure or ground state is in some doubt; see the notes after the results.", "structure": {"cell": {"a": 9.535, "c": 24.257}, "sites": [["K", "3a", 0, 0, 0], ["K", "9e", 0.5, 0, 0], ["Ac", "9d", 0.5, 0, 0.5], ["Np", "3b", 0, 0, 0.5], ["Te", "6c", 0, 0, 0.2434], ["Te", "18h", 0.1614, 0.8386, 0.5743]], "relaxed_in": "r²SCAN+rVV10", "starting_structure": "a calculated one from the Alexandria database"}, "values": {"mean_charges_e": {"K": 0.8, "Ac": 1.91, "Np": 1.72, "Te": -1.33}, "mean_basin_volumes_Å3": {"K": 22.8, "Ac": 27.6, "Np": 24.9, "Te": 54.7}}, "ground_state": {"method": "r²SCAN+rVV10", "program": "our DFT code", "energy_above_hull_meV_per_atom": null, "magnetic_order": "ferromagnetic", "kind_of_order_is_decided_in_this_method": false}, "notes_on_the_results": {"notes": ["The remaining notes are on the crystal's structure and ground state.", "The magnetic order is undecided, since the lowest states are too close to rank with confidence.", "The gap depends on the order: in r²SCAN+rVV10 and on the same k-points, another state, with opposed spins and no net moment, has a gap that is 0.09 eV wider.", "A run with spin–orbit coupling can settle in several states, so it was started both afresh and from the saved density of a run without the coupling. The start from the density gives the values with the coupling, since it ended 336 meV per Np atom below the fresh start, which had a gap of 0.27 eV. These starts can't rule out a still lower state. Each run that read the density was on our DFT code, and its time includes a repeat of the run that saved it."]}, "run_times": {"this_property": ["Our DFT code, r²SCAN+rVV10 single point with Bader charges (16 atoms, 4×4×4 k-mesh, spin-polarised): 79 s on 16 vCPUs (Intel Xeon)."]}}